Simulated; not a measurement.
{"formula": "RbIn2Sn2Br7", "space_group": "Imm2", "property": "effective masses", "method": {"name": "r²SCAN+rVV10 without spin–orbit coupling or phonons, as the bare bands' conductivity masses, averaged over each edge's carriers at 300 K", "program": "The DFT code and BoltzTraP2 26.3.1", "known_error": "In our tests against HSE06 with spin–orbit coupling, r²SCAN's mean masses were 8% off for the electrons of 12 semiconductors and 13% off for the holes of nine, which were mostly too light."}, "notes": ["A carrier's mass is the harmonic mean over directions.", "The distance to the next band is the least at one k-point, among the states within 0.1 eV of the edge.", "Spin–orbit coupling on its heavy atoms can change the masses markedly.", "Values are capped at 50 mₑ. A heavier mass is only rough, and the interpolation's noise can make it far too light.", "Coordinates of k are in the reciprocal axes of the conventional cell.", "The remaining notes are on the crystal's structure and ground state.", "The gap of a halide in r²SCAN+rVV10 is typically 25 to 35% too narrow, by our tests.", "With spin–orbit coupling a gap in r²SCAN+rVV10 is usually too narrow, so it needn't be nearer the real one than the gap without."], "structure": {"cell": {"a": 5.79, "b": 23.911, "c": 6.365}, "sites": [["Rb", "2a", 0, 0, 0], ["In", "4d", 0, 0.2894, 0.4435], ["Sn", "4d", 0, 0.3844, 0.0542], ["Br", "2b", 0, 0.5, 0.1606], ["Br", "4d", 0, 0.1149, 0.5809], ["Br", "4d", 0, 0.2624, 0.9008], ["Br", "4d", 0, 0.4132, 0.6438]], "relaxed_in": "r²SCAN+rVV10", "starting_structure": "a calculated one from the Alexandria database"}, "values": {"electron_mass_mₑ": 0.69, "electron_masses_by_direction_mₑ": {"along a": 0.36, "along b": 1.2, "along c": 1.3}, "electron_density_of_states_mass_mₑ": 1.2, "effective_density_of_conduction_states_at_300_K_per_cm3": 3.1e+19, "conduction_bottom_at": "zone-boundary point k = (0.5, 0.5, 0.5)", "distance_to_the_next_conduction_band_eV": 0.04, "hole_mass_mₑ": 0.46, "hole_masses_by_direction_mₑ": {"along a": 0.16, "along c": 2.5, "along b": "over 50"}, "hole_density_of_states_mass_mₑ": 1.7, "effective_density_of_valence_states_at_300_K_per_cm3": 5.8e+19, "valence_top_at": "zone-boundary point k = (0.5, 0.5, 0.5)", "distance_to_the_next_valence_band_eV": 0.2}, "ground_state": {"method": "r²SCAN+rVV10", "program": "dft", "energy_above_hull_meV_per_atom": 78, "magnetic_order": "none"}, "notes_on_the_results": {"notes": ["Holes, whose edge lies at the zone-boundary point k = (0.5, 0.5, 0.5): 0.16 mₑ along a, 2.55 along c and 280 along b, with a harmonic mean of 0.46. Their density-of-states mass, with all bands and valleys, is 1.75 mₑ. At the edge's own wavevector, the next band lies 0.22 eV lower. Among the states within 0.1 eV of the edge, that vertical distance falls to about 0.20 eV."]}, "run_times": {"this_property": ["r²SCAN+rVV10 single point with band energies, 6 runs (12 atoms, 25 k-points): from 8 s (bands at 32 k-points) to 51 s (bands at 320 k-points) on 16 vCPUs, summing to 3.1 min.", "BoltzTraP2, band interpolation and Boltzmann transport (12 atoms, 6 bands, 669 irreducible k-points): 13 s on 4 vCPUs (Intel Xeon).", "Together these used 50 vCPU-minutes."]}}